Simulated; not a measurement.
{"film": "amorphous In–Ga oxide (In:Ga = 1:5)", "defect": "one added H", "method": "Plane-wave PAW DFT in VASP 6.6.1, with the potentials In_d, Ga_d_GW, Zn, O and H, at 450 eV, in a periodic amorphous cell of about 72 metal atoms, made self-consistent at the one k-point (¼, ¼, ¼). Each run begins with a rough one in PBEsol, which in a charged cell gives a BRMIX warning, as it starts from neutral atoms. Every run is a single point at a structure that r²SCAN relaxed in our DFT code, in a cell that a learned potential had quenched. A defect's structure is a minimum from a search about one site. It needn't be the lowest there, nor its charge the stable one. The cell has one defect for about 100 O, and a uniform background cancels any charge. Its O are matched to the perfect film's by the least movement, which also names any vacant site, and a distance from the defect is from the nearest of that site and its H. r²SCAN and LAK are meta-GGAs, and HSE06 is a screened hybrid. A shift is a core electron's binding energy, as XPS sees it, less its element's mean in the perfect cell. An initial-state shift has no hole, and is that of the depth of r²SCAN's 1s level, for the metals too. A shift with the hole comes from the cost in total energy of taking an electron from one atom's O 1s, In 3d, Ga 2p or Zn 2p shell and out of the cell, while the valence electrons relax, without spin, and the atoms and the other core electrons are held. That cost less the 1s level's depth is set against its mean over eight O, or two atoms of that metal, drawn at random from the perfect cell, and the difference is added to the initial-state shift. A defect's cell is aligned with the perfect one on the levels of the half of the atoms that lie furthest from the defect. The atoms described are any hydroxyl's O, the nearest metal to any H on metal and, where electrons are trapped, the nearby metal or pair of metals whose spheres gain most s electrons in r²SCAN. Beside an H, those must also match the metals that hold the electrons in our DFT code. If that leaves no O or no metal, the most changed one is added, which is that within 4 Å whose 1s level the defect moves most, up or down. In, Ga and Zn count as bonded to O within 2.65, 2.35 and 2.5 Å, and to H within 2.45, 2.2 and 2.25, and H to O within 1.3.", "film's_making": "The film is modelled by 8 cubic, periodic and stoichiometric cells of 180 atoms, with no surface and no hydrogen of their own. A learned potential cooled each from a melt, at 10 K/ps from 1,900 to 700 K, at no pressure. r²SCAN relaxed the cells to zero pressure, though a cube keeps a shear stress of about 1 GPa, and aged them: it put a vacancy (neutral, and +2) or a proton at each O, or a hydride beside each metal atom, relaxed, undid that and relaxed again, and kept any form that was over 0.04 eV lower with no O–O or metal–metal bond. A wider search can still find lower ones. A sputtered or ALD film isn't made so, and its structure may differ.", "known_errors": "An initial-state shift can have the wrong sign beside a defect: in our first 450 or so defects, r²SCAN's hole added 0.4 to 1.0 eV at a hydroxyl, and took 0.3 to 1.0 eV from a metal with trapped electrons, 0.2 ± 0.1 from a hydride's metal and 0.1 ± 0.2 from an O beside a vacancy. Beside a charged defect that was alone, with no free carriers, the shifts would be roughly 0.2 eV higher for each positive charge and lower for each negative one, which can be 100% of them, and that isn't added. The few drawn atoms leave the zero of the shifts with a hole unsure by about 0.04 eV, or 8% of a shift of 0.5 eV. In five defects' cells, a cutoff of 600 eV or four k-points moved r²SCAN's shifts by at most 0.01 eV, or 2% of their mean size. Between gases, such shifts were within about 5% of those of PySCF with all electrons, though each metal had only two or three gases. No larger cell was tried, and no second code has repeated a film.", "lab_check": "Against hydroxyls' measured O 1s shifts in eight crystalline hydroxides and oxyhydroxides, r²SCAN's were 14% (0.16 eV) off on average, mostly too small, which passes our bar of 25%. LAK's and HSE06's were 12% off. In amorphous InGaZnO₄, ZnGa₂O₄ and ZnAl₂O₄, seven separations of O 1s from a metal's line, less the same in that metal's own oxide, were 92% (0.23 eV) off in r²SCAN, which misses that bar, though the sources themselves scatter by 0.1 to 0.3 eV. The shifts of metal–metal bonds in GaSe and InSe had the right sign and were 33% too small, but are too few for a test. No shift at a vacancy or a hydride was checked.", "series": "XPS shifts: added H atoms in amorphous In–Ga oxide (In:Ga = 1:5)", "cell": {"name": "cell 6, site 110", "atoms_with_no_defect": "In12 Ga60 O108", "side_Å": 13.13, "film's_density_g/cm³": 5.5}, "charge": "−1", "hydrogen_is": "a hydroxyl", "atoms_within_4_Å_of_the_defect_or_described_below,_by_their_numbers_in_this_cell,_xyz_in_Å": "H 180: 0.00 0.00 0.00; O 76: -0.18 0.29 -0.94; Ga 70: 0.58 -1.31 1.62; Ga 60: 1.45 0.02 -1.79; In 0: -1.88 -0.66 -1.75; O 121: -1.29 -1.06 2.28; O 82: -1.87 -2.26 -0.37; O 90: 2.56 1.22 -0.87; O 110: -2.98 0.04 -0.07; Ga 18: -2.72 -1.37 1.14; O 117: 2.16 -1.68 -1.81; O 140: 0.32 -3.24 1.33; O 179: 1.20 1.26 -3.15; Ga 31: 3.42 0.98 0.72; O 125: -2.08 2.45 1.71; O 115: -0.08 -1.56 -3.34; Ga 40: -0.76 -3.67 -0.19; Ga 43: -3.44 1.38 1.07; O 78: 3.68 -0.87 0.95; O 93: 1.69 -1.50 3.18; O 151: -1.85 0.62 -3.39; O 113: 2.77 1.75 2.26", "about_this_form": ["This form is a minimum in r²SCAN, but not in HSE06. Relaxing it in HSE06 in our DFT code led to another structure, with a move of 0.6 Å. All values here, HSE06's included, are at r²SCAN's structure.", "In r²SCAN this form's highest filled level lies over the conduction edge or within 0.3 eV of it, so in a larger cell the band may take its electrons.", "Its H is bonded as at charge +1, and metals nearby trap the two further electrons. Except in Ga-rich films with no In, such forms nearly always lie over their site's form at +1 in HSE06, even with the Fermi level at the conduction edge."], "atoms": [{"line": "O 1s of atom 76", "is": "a hydroxyl's O", "neighbours_(and_how_many_O_each_metal_has)": "Ga at 1.86 Å (4 O), In at 2.11 Å (6 O); H at 1.001 Å", "from_the_defect_Å": 1.0, "in_the_perfect_film": "Ga at 1.86 Å (4 O), Ga at 1.86 Å (4 O), In at 2.11 Å (6 O)", "moved_from_there_Å": 0.93, "initial-state_shift_in_r²SCAN_eV": 0.34, "of_which_the_change_from_the_perfect_film_eV": 0.12, "shift_with_the_hole_eV": {"r²SCAN": 0.47, "LAK": 0.49, "HSE06": 0.39}}, {"line": "Ga 2p of atom 70", "is": "a metal with a share of the trapped electrons", "neighbours": "O at 1.93, 1.97 and 2.00 Å; nearest metal Ga at 3.08 Å", "from_the_defect_Å": 2.16, "in_the_perfect_film": "O at 1.77, 1.85, 1.86 and 1.86 Å; nearest metal Ga at 3.13 Å", "moved_from_there_Å": 0.68, "s_electrons_gained_in_r²SCAN": 0.23, "initial-state_shift_in_r²SCAN_eV": -0.73, "of_which_the_change_from_the_perfect_film_eV": -0.28, "shift_with_the_hole_eV": {"r²SCAN": -1.44, "LAK": -1.42, "HSE06": -1.59}}], "other_atoms_within_4_Å": {"columns": "the atom (and its neighbours), its distance from the defect in Å, its initial-state shift in r²SCAN, and the change in that from the perfect film, in eV", "rows": ["Ga 60 (4 O) 2.31 0.03 0.01", "In 0 (6 O) 2.65 -0.18 -0.21", "O 121 (Ga3) 2.83 -0.02 -0.19", "O 82 (InGa2, was InGa3) 2.95 -0.06 -0.28", "O 90 (InGa2) 2.96 -0.04 0.01", "O 110 (InGa2) 2.98 -0.19 0.03", "Ga 18 (5 O) 3.25 0.06 -0.10", "O 117 (Ga3) 3.28 0.15 0.16", "O 140 (Ga3) 3.52 -0.26 -0.03", "O 179 (InGa2) 3.59 0.00 -0.16", "Ga 31 (4 O) 3.63 0.22 0.04", "O 125 (Ga3) 3.64 0.77 0.00", "O 115 (InGa2) 3.69 0.09 -0.16", "Ga 40 (4 O, was 5 O) 3.75 0.24 -0.14", "Ga 43 (4 O) 3.86 0.29 -0.04", "O 78 (Ga3) 3.90 0.74 0.06", "O 93 (Ga3, was Ga2) 3.90 -0.47 0.53", "O 151 (InGa2) 3.91 0.07 -0.12", "O 113 (Ga3) 3.98 0.22 0.05"]}, "initial-state_shifts_in_r²SCAN_of_the_cell's_107_O_other_than_a_hydroxyl's": {"mean_change_from_the_perfect_film_of_the_13_within_4_Å_eV": -0.01, "greatest_eV": {"here": 0.84, "at_the_same_sites_in_the_perfect_film": 0.89}, "number_over_+0.8_eV": {"here": 2, "at_the_same_sites_in_the_perfect_film": 1}}, "rough_addition_to_the_shifts_beside_the_defect_if_it_were_alone,_with_no_background_or_free_carriers,_as_a_point_charge_in_the_film's_calculated_static_permittivity_eV": -0.22, "mean_seconds_for_one_hole_on_16_vCPUs,_with_the_last_two_starting_from_r²SCAN's_orbitals": {"the start in PBEsol": 318, "r²SCAN": 440, "LAK": 556, "HSE06": 3408}, "run_times": ["r²SCAN ground state, with core levels and field gradients, in VASP, 2 runs (180 to 181 atoms): 646 to 748 s each on 16 vCPUs (Intel Xeon).", "single points with a core hole in r²SCAN, then LAK, then HSE06, in VASP, 2 runs (181 atoms): 4,179 to 5,268 s each on 16 vCPUs (AMD EPYC).", "LAK ground state, with core levels and field gradients, in VASP (181 atoms): 660 s on 16 vCPUs (Intel Xeon).", "HSE06 ground state, with core levels and field gradients, in VASP (181 atoms): 3,372 s on 16 vCPUs (AMD EPYC)."]}